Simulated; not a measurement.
{"formula": "BeO", "space_group": "P6_3mc", "property": "core-level binding energy in X-ray photoemission", "of": {"line": "O 1s"}, "method": {"name": "HSE06 without the valence electrons' spin–orbit coupling, with a core electron taken out of one atom in a supercell of 96 atoms, and the valence electrons relaxed (ΔSCF)", "program": "dft", "known_error": "In our tests without moments, this calculation in HSE06 missed 25 measured lines of B to Ti by 0.45 eV on average, mostly on the low side."}, "notes": ["The hole leaves the supercell charged. The DFT code adds 0.80 eV for its periodic images, with the electrons' permittivity of 2.9 to 3.0 that it gives in r²SCAN.", "Counted from the valence band's top, an energy tells as much of that top as of the atom's charge, and a spectrum that is counted from the Fermi level would lie higher.", "The energies are the calculation's own, with no measured line to set their scale. In the supercell, the DFT code's search for a lower state of the electrons was off. Satellites, vibrations and surfaces are left out.", "The remaining notes are on the crystal's structure and ground state.", "The gap in r²SCAN is typically 20 to 30% too narrow, by our tests."], "values": {"binding_energy_from_the_valence_band_top_eV": 527.36, "counted_from": "the valence band's top"}, "structure": {"cell": {"a": 2.691, "c": 4.37}, "sites": [["Be", "2b", "1/3", "2/3", 0], ["O", "2b", "1/3", "2/3", 0.3777]], "relaxed_in": "r²SCAN", "starting_structure": "a measured one from the Crystallography Open Database"}, "ground_state": {"method": "r²SCAN", "program": "dft", "energy_above_hull_meV_per_atom": 0, "magnetic_order": "none"}, "notes_on_the_results": {"notes": ["The same calculation in plain r²SCAN gives 528.84 eV. Part of that difference is the core's own, and alike in all of the element's crystals."]}, "run_times": {"this_property": ["HSE06 single point (4 atoms, 192 k-points): 6 s on 16 vCPUs (AMD EPYC).", "r²SCAN DFPT permittivity and Born charges with their ground state (4 atoms, 486 k-points, 486-point k-mesh for the density and further k-points of its own for the field's response): 4 s on 4 vCPUs (AMD EPYC).", "pydefect, image-charge correction: 1 s on 4 vCPUs (AMD EPYC).", "HSE06 ΔSCF core-level binding energy from a ground state and a spin-polarised core-hole run (96 atoms, 2×2×2 k-mesh): 8.1 min on 16 vCPUs (AMD EPYC).", "r²SCAN single point (4 atoms, 192 k-points): 3 s on 4 vCPUs (AMD EPYC).", "r²SCAN ΔSCF core-level binding energy from a ground state and a spin-polarised core-hole run (96 atoms, 2×2×2 k-mesh): 28 s on 16 vCPUs (AMD EPYC).", "Together these used 2.3 vCPU-hours."]}}